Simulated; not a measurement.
{"formula": "WC", "space_group": "P-6m2", "property": "orbital make-up of the electronic states", "method": {"name": "r²SCAN, with Löwdin's projections of the states", "program": "our DFT code", "known_error": "In our tests on 61 crystals, our DFT code and VASP agreed within 0.05 eV on a centre and 1 point on a share nine times in ten, but another choice of orbitals often changes a share by 10 to 60% of itself, and typically moves a centre by 0.1 eV, or by 0.3 for an early metal's d and 0.7 for a metal's p."}, "notes": ["Our DFT code projects the states on free atoms' orbitals, made orthogonal by Löwdin's method, and our own script averages over energy, so counts and shares are approximate.", "A shell's centre is the mean energy of the middle 80% of its filled states, over all its element's atoms, and its marks are the means around their 10% and 90% points. Its count includes its share of the bonds, so a formally empty shell has one too.", "Energies are from the Fermi level, and states are counted down to −17 eV. A shell may have gaps between its marks, so its centre is a mean and needn't be a level. Weight in a distant band can pull a mark far out, and the centre too.", "Densities of states are of both spins, and are converged to about 5%, except beside narrow peaks and in dips. Those at the Fermi level are averaged over about 0.1 eV, so beside a steep edge they take in its tail.", "The rest of the states lies in shells that aren't named, such as most elements' outer s, or in no orbital, as between the atoms. Most metals' empty p shells aren't projected on, so their neighbours' counts and shares take in part of that weight.", "These states are calculated without spin–orbit coupling, which would split W 5d."], "values": {"filled_shells": {"W 5d": {"electrons_per_atom": 4.6, "centre_eV": -3.81, "lower_mark_eV": null, "upper_mark_eV": -1.0}, "C 2p": {"electrons_per_atom": 3.3, "centre_eV": -4.16, "lower_mark_eV": -6.9, "upper_mark_eV": -1.5}}, "states_at_the_fermi_level_per_eV_per_atom": 0.14, "mean_states_per_eV_per_atom_in_ranges_from_the_fermi_level": {"−1.5 to 0 eV": 0.44, "−0.3 to 0 eV": 0.16, "0 to 0.3 eV": 0.1, "0 to 1.5 eV": 0.12}, "shares_at_the_fermi_level_percent": {"W 5d": 68, "C 2p": 25, "the rest": 7}, "states_at_the_fermi_level_per_eV_per_atom_of_its_element": {"W 5d": 0.19, "C 2p": 0.068}}, "structure": {"cell": {"a": 2.912, "c": 2.836}, "sites": [["W", "1a", 0, 0, 0], ["C", "1d", "1/3", "2/3", 0.5]], "relaxed_in": "r²SCAN", "starting_structure": "a measured one from the Crystallography Open Database"}, "ground_state": {"method": "r²SCAN", "program": "our DFT code", "energy_above_hull_meV_per_atom": 0, "magnetic_order": "none"}, "notes_on_the_results": {"notes": ["Part of W 5d lies far down, among the s bands, which pull its lower mark down to −9.4 eV, so that isn't given as a value.", "Within 1.5 eV of the Fermi level the density of states, per eV and atom and averaged over about 0.1 eV, is highest (0.88) at the lower end of that range. Within 1.5 eV of the Fermi level it is lowest (0.084) at +0.35 eV."]}, "run_times": {"this_property": ["Our DFT code, r²SCAN single point with density of states (2 atoms, 2,352 k-points, 15,548-point k-mesh for the density of states): 8 s on 4 vCPUs (AMD EPYC)."]}}